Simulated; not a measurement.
{"formula": "Cr2O5", "space_group": "Pmmn", "property": "orbital make-up of the electronic states", "method": {"name": "r²SCAN+U+rVV10 (U = 1 eV on Cr), with Löwdin's projections of the states", "program": "our DFT code", "known_error": "In our tests on eleven compounds of Cr to Ni, VASP's U, which acts on other orbitals than our DFT code's, gave the d states 1 to 9 points more of the valence edge, in one made the lowest empty state another band's, and moved the d states' centre up by up to 0.4 eV and the anion's p down by up to 0.6 in the five where those were compared, while another choice of orbitals often changes a share by 10 to 60% of itself."}, "notes": ["Our DFT code projects the states on free atoms' orbitals, made orthogonal by Löwdin's method, and our own script averages over energy, so counts and shares are approximate.", "A shell's centre is the mean energy of the middle 80% of its filled states, over all its element's atoms, and its marks are the means around their 10% and 90% points. Its count includes its share of the bonds, so a formally empty shell has one too.", "What a shell has below the lowest energy that is counted, as in the 2s bands of N, O and F, is left out, so its count can be short.", "Energies are from the valence-band top, and states are counted down to −12 eV. A shell may have gaps between its marks, so its centre is a mean and needn't be a level. Weight in a distant band can pull a mark far out, and the centre too.", "The U lowers the filled states of the shell that it acts on and raises the empty ones, so these figures depend on its size.", "The shares of the highest filled and the lowest empty state are means over any states that are degenerate with them. Those within 0.3 eV can differ, since a flatter band nearby can outweigh that state.", "The rest of the states lies in shells that aren't named, such as most elements' outer s, or in no orbital, as between the atoms. Most metals' empty p shells aren't projected on, so their neighbours' counts and shares take in part of that weight.", "The remaining notes are on the crystal's structure and ground state.", "In our tests on oxides, the gap in r²SCAN with a U missed measured ones by 0.5 eV on average, and was about as often too wide as too narrow.", "r²SCAN+U+rVV10 can choose the wrong magnetic order, or give one to a crystal that really has none."], "caution": "The crystal's structure or ground state is in some doubt; see the notes after the results.", "values": {"filled_shells": {"Cr 3d": {"electrons_per_atom": 3.9, "centre_eV": -4.06, "lower_mark_eV": -5.8, "upper_mark_eV": -0.5}, "O 2p": {"electrons_per_atom": 4.6, "centre_eV": -3.55, "lower_mark_eV": -5.7, "upper_mark_eV": -1.5}}, "shares_within_0.3_eV_of_the_valence_band_top_percent": {"Cr 3d": 54, "O 2p": 43, "the rest": 3}, "shares_within_0.3_eV_of_the_conduction_band_bottom_percent": {"Cr 3d": 59, "O 2p": 34, "the rest": 7}, "shares_of_the_highest_filled_state_percent": {"Cr 3d": 59, "O 2p": 40, "the rest": 1}, "shares_of_the_lowest_empty_state_percent": {"Cr 3d": 64, "O 2p": 30, "the rest": 6}}, "structure": {"origin_choice": 2, "cell": {"a": 3.588, "b": 10.803, "c": 4.56}, "sites": [["Cr", "4e", 0.25, 0.0971, 0.1209], ["O", "2a", 0.25, 0.25, 0.9892], ["O", "4e", 0.25, 0.1013, 0.4597], ["O", "4e", 0.25, 0.5693, 0.9887]], "relaxed_in": "r²SCAN+U+rVV10 (U = 1 eV on Cr)", "starting_structure": "a calculated one from the Alexandria database"}, "ground_state": {"method": "r²SCAN+U+rVV10", "program": "our DFT code", "energy_above_hull_meV_per_atom": 111, "magnetic_order": "antiferromagnetic"}, "notes_on_the_results": {"notes": ["The remaining notes are on the crystal's structure and ground state.", "Only estimates put some other structures of this formula higher, so one may still be lower. They rest on stored DFT results in our DFT code's r²SCAN+U, shifted by a fit to the scale of our DFT code's r²SCAN+U+rVV10. Only the shift depends on structures that a learned potential relaxed.", "The electrons with a U may settle in several states, and this is the lowest that a search found in this cell."]}, "run_times": {"this_property": ["Our DFT code, r²SCAN+U+rVV10 single point with density of states (14 atoms, 126 k-points, 960-point k-mesh for the density of states, spin-polarised): 52 s on 16 vCPUs (AMD EPYC)."]}}